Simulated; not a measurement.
{"formula": "Ni3Pd2AuSe8", "space_group": "R3m", "property": "band gap", "method": {"name": "HSE06, without phonons or spin–orbit coupling", "program": "dft", "known_error": "In our tests HSE06 left no gap in two magnets that are measured to have one of about 1 eV or more."}, "notes": ["The calculation keeps the crystal's symmetry, so it could miss a gap that needs orbitals or charges to order, or atoms to pair.", "The remaining notes are on the crystal's structure and ground state.", "Without a U, r²SCAN can turn an insulating sulfide or selenide with moments into a metal, as r²SCAN did GaV₄S₈ in our tests, though most such metals had no gap in HSE06 either."], "caution": "Some of these results are doubtful; see the notes after them.", "values": {"band_gap_eV": 0.0, "sizes_of_the_largest_moments_within_atomic_spheres_μB": {"Ni": 1.03, "Pd": 0.34, "Se": 0.14}}, "structure": {"cell": {"a": 7.225, "c": 18.318}, "sites": [["Ni", "9b", 0.1652, 0.8348, 0], ["Pd", "3a", 0, 0, 0.166], ["Pd", "3a", 0, 0, 0.7955], ["Au", "3a", 0, 0, 0.5345], ["Se", "3a", 0, 0, 0.3988], ["Se", "3a", 0, 0, 0.9311], ["Se", "9b", 0.1494, 0.8506, 0.2585], ["Se", "9b", 0.1813, 0.8187, 0.7421]], "relaxed_in": "r²SCAN", "starting_structure": "a calculated one from the Alexandria database"}, "ground_state": {"method": "r²SCAN", "program": "dft", "energy_above_hull_meV_per_atom": 34, "band_gap_eV": 0.0, "band_gap_with_spin_orbit_eV": 0.0, "magnetic_order": "ferromagnetic", "kind_of_order_is_decided_in_this_method": false}, "notes_on_the_results": {"notes": ["Neither spin has a gap at the Fermi level in HSE06.", "HSE06's run for the gap ends with other moments than the ground state's: the net moment per formula unit goes from 1.29 to 1.60 μB and some moments are opposed to the others.", "The remaining notes are on the crystal's structure and ground state.", "The magnetic order is undecided, since the lowest states are too close to rank with confidence. DFT often gives a metal weak moments that the real one lacks, so this one's may not be real."]}, "run_times": {"this_property": ["HSE06 single point with band energies (14 atoms, 4×4×4 k-mesh, bands at 4 k-points, spin-polarised): 5.4 min on 16 vCPUs (Intel Xeon).", "HSE06 single point with band energies (14 atoms, 4×4×4 k-mesh, bands at 4 k-points, spin-polarised): 3.0 min on 32 vCPUs (Intel Xeon).", "PBEsol+U single point, 6 runs (14 atoms, 2×2×2 k-mesh, spin-polarised): 13 to 22 s each on 4 vCPUs (Intel Xeon), summing to 1.7 min.", "PBEsol+U search for the lowest filling of the orbitals (14 atoms, 2×2×2 k-mesh, spin-polarised, light settings): 2.2 min on 4 vCPUs (Intel Xeon).", "Together these used 3.3 vCPU-hours."]}}